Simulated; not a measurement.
{"formula": "RbPu3F10", "space_group": "C2/m", "property": "electric field gradients and quadrupole couplings", "method": {"name": "r²SCAN+U (U = 1 eV on Pu)", "program": "dft", "known_error": "In our tests on 74 crystals, none a known magnet or with a U, 83 quadrupole couplings lay typically 10% from the measured ones, but small ones can be far off, and in four salts with nearly degenerate d orbitals Fe's Mössbauer splittings were mostly 1.6 to 3 times too large."}, "notes": ["The gradients are for atoms at rest. Vzz is the tensor's principal value of largest size. A coupling is the size of eQVzz/h, for the isotope's tabulated quadrupole moment Q (Stone, IAEA, INDC(NDS)-0833, 2021). A site's number counts its element's sites in the structure's order.", "Spin–orbit coupling is left out, which can move the gradients at and beside Pu. In our tests it moved some heavy elements' by next to nothing, and Bi's in Bi₂Se₃ by over half.", "The gradients are those of the magnetic state, whose order, uneven filling of the orbitals or slight distortion can give a site a gradient or an asymmetry that the structure's symmetry forbids. Where it makes a site's atoms differ, the largest is given. An NQR line leaves out the hyperfine field of that order, which would split it.", "The remaining notes are on the crystal's structure and ground state.", "With spin–orbit coupling a gap in r²SCAN+U is usually too narrow, so it needn't be nearer the real one than the gap without.", "r²SCAN+U can choose the wrong magnetic order, or give one to a crystal that really has none."], "caution": "Some of these results are doubtful; see the notes after them.", "structure": {"cell": {"a": 14.866, "b": 8.58, "c": 8.595, "beta": 125.19}, "sites": [["Rb", "4i", 0.2489, 0, 0.2514], ["Pu", "4i", 0.2388, 0, 0.724], ["Pu", "8j", 0.0082, 0.2401, 0.7486], ["F", "4g", 0, 0.1686, 0], ["F", "4i", 0.1081, 0, 0.3804], ["F", "4i", 0.113, 0, 0.8392], ["F", "4i", 0.4949, 0, 0.6641], ["F", "8j", 0.1116, 0.2242, 0.609], ["F", "8j", 0.1649, 0.3272, 0.3304], ["F", "8j", 0.1705, 0.3374, 0.006]], "relaxed_in": "r²SCAN+U (U = 1 eV on Pu)", "starting_structure": "a calculated one from the Alexandria database"}, "values": {"sites": {"Rb": {"Vzz_1e21_V_per_m2": -0.135, "asymmetry": 0.64, "Vzz_axis": "along b", "isotope": "87Rb", "quadrupole_coupling_size_MHz": 0.437, "highest_NQR_line_MHz": 0.233}, "Pu1": {"Vzz_1e21_V_per_m2": null}, "Pu2": {"Vzz_1e21_V_per_m2": null}, "F1": {"Vzz_1e21_V_per_m2": 4.63, "asymmetry": 0.15}, "F2": {"Vzz_1e21_V_per_m2": -1.95, "asymmetry": 0.18}, "F3": {"Vzz_1e21_V_per_m2": -2.1, "asymmetry": 0.04}, "F4": {"Vzz_1e21_V_per_m2": 4.39, "asymmetry": 0.12}, "F5": {"Vzz_1e21_V_per_m2": -2.22, "asymmetry": 0.21}, "F6": {"Vzz_1e21_V_per_m2": 4.27, "asymmetry": 0.15}, "F7": {"Vzz_1e21_V_per_m2": 4.04, "asymmetry": 0.12}}}, "ground_state": {"method": "r²SCAN+U", "program": "dft", "energy_above_hull_meV_per_atom": 41, "magnetic_order": "ferromagnetic", "kind_of_order_is_decided_in_this_method": false}, "notes_on_the_results": {"notes": ["In 10²¹ V/m², Vzz comes out as −3.44 (asymmetry 0.58) at Pu1 and −8.9 (asymmetry 0.31) at Pu2. That isn't given as a value, since the f shell may be partly filled, and this calculation can't be relied on for which of its orbitals are filled.", "The remaining notes are on the crystal's structure and ground state.", "The crystal's relaxation began in space group Fm-3m with 28 atoms in the primitive cell, and didn't keep that symmetry.", "The ground state's moments on plutonium are the spins alone, without the orbital moments that spin–orbit coupling brings. The real moments on plutonium, and their order, may be quite different, or they may vanish.", "The magnetic order is undecided, since the lowest states are too close to rank with confidence.", "The electrons with a U may settle in several states, and this is the lowest that a search found in this cell. An order of f orbitals can distort a crystal far more here than it really does."]}, "run_times": {"this_property": ["r²SCAN+U single point with electric field gradients (28 atoms, 120 k-points, spin-polarised): 3.8 min on 16 vCPUs (Intel Xeon)."]}}